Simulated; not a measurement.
{"formula": "GdV2Al20", "space_group": "Fd-3m", "property": "Mössbauer parameters", "of": {"nucleus": "155Gd"}, "method": {"name": "r²SCAN", "program": "dft", "known_error": "In our tests its isomer shifts missed 17 measured ones by 0.02 mm/s on average, of a range of 0.7."}, "notes": ["The parameters are for atoms at rest. Velocities are for the γ ray of 86.5 keV. The coupling is eQVzz, for the ground level's tabulated quadrupole moment Q of +1270 mb (Stone, IAEA, INDC(NDS)-0833, 2021).", "The isomer shift is against a source in SmPd₃, from the density at the nucleus by a straight line that is fitted to the measured shifts of 17 sites. Thirteen of those sites are in closely related silicides, and none is in an oxide. In our tests on three metals, Vzz was 0.4 to 1.6 times the measured one.", "Spin–orbit coupling is left out, which can move the gradients at and beside Gd. In our tests it moved some heavy elements' by next to nothing, and Bi's in Bi₂Se₃ by over half.", "The gradients are those of the magnetic state, whose order, uneven filling of the orbitals or slight distortion can give a site a gradient or an asymmetry that the structure's symmetry forbids.", "The remaining notes are on the crystal's structure and ground state.", "r²SCAN can choose the wrong magnetic order in a metal."], "caution": "The crystal's structure or ground state is in some doubt; see the notes after the results.", "values": {"sites": {"Gd": {"isomer_shift_mm_per_s": 0.57, "quadrupole_coupling_mm_per_s": null}}}, "structure": {"origin_choice": 2, "cell": {"a": 14.405}, "sites": [["Gd", "8a", 0.125, 0.125, 0.125], ["V", "16d", 0.5, 0.5, 0.5], ["Al", "16c", 0, 0, 0], ["Al", "48f", 0.4869, 0.125, 0.125], ["Al", "96g", 0.0588, 0.0588, 0.3257]], "relaxed_in": "r²SCAN", "starting_structure": "a calculated one from the Open Quantum Materials Database"}, "ground_state": {"method": "r²SCAN", "program": "dft", "energy_above_hull_meV_per_atom": 0, "magnetic_order": "antiferromagnetic", "kind_of_order_is_decided_in_this_method": false}, "notes_on_the_results": {"notes": ["At Gd the calculation gives a quadrupole coupling eQVzz of −0.02 mm/s, from Vzz = −0.046 along ⟨110⟩ and η = 0.88 (a coarser mesh of k-points changes it by 0.06 mm/s), with Vzz in 10²¹ V/m². The mesh changes the quadrupole coupling by more than its size, so it isn't given as a value.", "No hyperfine field is given, since in our tests at Eu and Gd its contact part was 3 to 8 times the whole measured field.", "The structure's symmetry would allow no gradient at Gd, but the magnetic order, or a distortion too slight to be shown, breaks that symmetry.", "The remaining notes are on the crystal's structure and ground state.", "The magnetic order is undecided, since the lowest states are too close to rank with confidence."]}, "run_times": {"this_property": ["r²SCAN single point with electric field gradients, 2 runs (92 atoms, spin-polarised): 3.6 min (36 k-points) and 9.2 min (72 k-points) on 16 vCPUs (AMD EPYC)."]}}